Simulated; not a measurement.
{"formula": "NiSbSe4", "space_group": "P2/m", "property": "band gap", "method": {"name": "HSE06, without phonons or spin–orbit coupling", "program": "dft", "known_error": "In our tests HSE06 left no gap in two magnets that are measured to have one of about 1 eV or more."}, "notes": ["The calculation keeps the crystal's symmetry, so it could miss a gap that needs orbitals or charges to order, or atoms to pair.", "The remaining notes are on the crystal's structure and ground state.", "Without a U, r²SCAN+rVV10 can turn an insulating sulfide or selenide with moments into a metal, as r²SCAN did GaV₄S₈ in our tests, though most such metals had no gap in HSE06 either."], "caution": "The crystal's structure or ground state is in some doubt; see the notes after the results.", "structure": {"cell": {"a": 6.298, "b": 3.669, "c": 6.246, "beta": 108.14}, "sites": [["Ni", "1a", 0, 0, 0], ["Sb", "1e", 0.5, 0.5, 0], ["Se", "2m", 0.2227, 0, 0.7435], ["Se", "2n", 0.2117, 0.5, 0.2354]], "relaxed_in": "r²SCAN+rVV10", "starting_structure": "a calculated one from the Alexandria database"}, "values": {"band_gap_eV": 0.0, "sizes_of_the_largest_moments_within_atomic_spheres_μB": {"Ni": 1.01}}, "ground_state": {"method": "r²SCAN+rVV10", "program": "dft", "energy_above_hull_meV_per_atom": 83, "band_gap_eV": 0.0, "band_gap_with_spin_orbit_eV": 0.0, "magnetic_order": "antiferromagnetic", "kind_of_order_is_decided_in_this_method": false}, "notes_on_the_results": {"notes": ["The remaining notes are on the crystal's structure and ground state.", "The magnetic order is undecided, since the lowest states are too close to rank with confidence. DFT often gives a metal weak moments that the real one lacks, so this one's may not be real."]}, "run_times": {"this_property": ["HSE06 single point with band energies (12 atoms, 60 k-points, bands at 12 k-points, spin-polarised): 58 s on 16 vCPUs (AMD EPYC).", "PBEsol+U single point (12 atoms, 2×2×2 k-mesh, spin-polarised): 12 s on 4 vCPUs (Intel Xeon).", "HSE06 single point (12 atoms, 60 k-points, spin-polarised): 36 s on 16 vCPUs (AMD EPYC).", "Together these used 26 vCPU-minutes."]}}